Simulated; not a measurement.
{"title": "A matched pair for the selective deposition of Ru: Ru(EtCp)(dmpd), with SiMe₂(NMe₂)₂ as the inhibitor, on TiN(100) and on Si₃N₄", "precursor": "Ru(EtCp)(dmpd) [(2,4-dimethylpentadienyl)(ethylcyclopentadienyl)ruthenium]", "inhibitor": "SiMe₂(NMe₂)₂ [bis(dimethylamino)dimethylsilane]", "co-reactant": "H₂ [hydrogen]", "series": ["Selective deposition: each precursor, after SiMe₂(NMe₂)₂ [bis(dimethylamino)dimethylsilane], on two surfaces. The first is bare TiN(100), and the second is amorphous Si₃N₄ with 4.3 NH₂ and 4.3 NH per nm²", "Selective deposition: Ru(EtCp)(dmpd) [(2,4-dimethylpentadienyl)(ethylcyclopentadienyl)ruthenium], after each inhibitor, on two surfaces. The first is bare TiN(100), and the second is amorphous Si₃N₄ with 4.3 NH₂ and 4.3 NH per nm²"], "method": "Plane-wave PAW DFT, on periodic slabs. Learned potentials quenched any glass and proposed the poses and paths, and r²SCAN+rVV10 refined the lowest, so it gives the structures, bond lengths and charges. The other functionals' energies are single points on those structures, with hybrids only where the slab has a gap. A lower pose or path may exist, and only a few sorts of first reaction were searched. On a layer those were up to three sorts at what is left of the surface, and one attack on the inhibitor.", "known_errors": "Such calculations failed our test of whether they predict a measured selectivity. A kinetic rule, which we fixed beforehand, turned their energies into a call of growth on one surface, on the other, or with no selectivity. It was right for 22 of 50 published cases (44%), where always saying “no selectivity” is right for 25. Of the 25 selective cases it got 6 and had 3 backwards, and it called 9 of the other 25 selective. Where all the functionals agreed it was right for 19 of 38. On 24 further cases it got 11, as does that same guess. This tests the slabs, the energies and that rule together, and says nothing of any one energy's accuracy. The simpler comparisons of rates that are given here weren't tested themselves, and neither they nor the methods' agreement should be read as a forecast of whether or where a film grows. Each surface is one small, ideal patch, which is taken to stay as it is. A rate is that of the most reactive site that was found, however scarce, so a face with few such sites can seem as reactive as one with many. Steps, grain boundaries, dirt, later reactions, the precursor's decomposition in the gas and the growth of nuclei are left out, so a ratio of first steps' rates isn't a film's selectivity. This method's transition states missed our check against measurements: r²SCAN+rVV10 put 18 of 19, mostly of small molecules on silicon and metals, lower against the gas than experiments do, and was off by 0.38 eV on average (76% of their mean size, or 3.7 decades in a rate at 250 °C), and rev-vdW-DF2 by 0.30 eV (59%). A second check judged r²SCAN+rVV10's mean errors by pass marks that we fixed beforehand. Its measurements are mostly of small molecules, and its desorptions mostly of weakly bound ones, near 200 K. The 55 free-energy barriers to desorption from metals were 22% off, mostly too high, which passes, but is no better than guessing one value for all (rev-vdW-DF2 was 30% off, mostly too low, and misses). Without Au and Ag r²SCAN+rVV10's error is 32%, which would miss. The 31 on bare oxides and graphite were 18% off, which passes (rev-vdW-DF2 was 29% off, and misses). The 20 prefactors of desorption were 1.5 decades off, mostly too high, which only just passes, but is no better than guessing one value for all. The 16 free-energy barriers to a first reaction on metals were 26% off, mostly too low, which misses (rev-vdW-DF2 was 26% off, mostly too low, and misses). The 14 free-energy barriers to a layer's decomposition on metals were 51% off, mostly too high, which misses, and is no better than guessing one value for all (rev-vdW-DF2 was 50% off, and misses). The worst was four times too high, in a perfect layer that left its fragments no free site, and 3 more layers gave no value. The 10 chances that a precursor reacts at a collision were 4.2 decades off, too high in 8, which misses, and is no better than guessing one value for all (rev-vdW-DF2 was 4.0 decades off, too high in 8, and misses). About half of those references are our estimates from the dose that saturates a face, whereas the calculation is for its best site. The 12 chances that H₂ or CH₄ reacts at a collision with a metal were 1.6 decades off, too high in 12, which passes (rev-vdW-DF2 was 1.0 decades off, too high in 10, and passes). The 43 full layers' densities were 27% off, which misses. On metals the outcome was right for 42 of 43 molecules that react on heating, and 18 of 27 that leave whole, which misses. Another 5 of its slowest cases hadn't ended. No rate was checked for a precursor of Mo, Ru or Hf, on a native oxide, or for any precursor on a layer. The Si₃N₄ slab isn't in its lowest form. The values here count from the slab as it was prepared, unless they say otherwise.", "definitions": "Energies are electronic ones, in eV, with no zero-point term. A binding energy, a top and a reaction energy count from the surface and the molecule apart, and are negative where they lie lower. A reaction's top is its highest saddle, or what stands in for one, and its products may lie higher still. Its barrier is that top above the whole molecule's bound state, as it's given. No barrier was searched between that state and the gas or a path's start, so the desorption barrier is taken as the binding's size. A reaction's values are those of the site where its path was followed, and its product may lie lower at another. A table of the fastest reaction's rates takes each method's own fastest at each temperature. But on a layer each reaction's way in from the gas was followed too, and gives the top where it's the harder step. A layer's loss counts from the intact layer, with any co-reactant apart. It's that of one of the better-held molecules, so a weaker one may go sooner, and the last ones later. A method that has no value for it is given r²SCAN+rVV10's in the fates. Those and the uptakes are a freshly dosed layer's, before any co-reactant. A star marks what is bound to the surface, and ·H a molecule or ligand that has taken up a hydrogen.", "rates": {"about": "Rates are by transition-state theory, from each named method's energies on r²SCAN+rVV10's structures, with a value for each temperature. The spread is the range of the methods' logarithms. rev-vdW-DF2 and optB88-vdW are close kin, so their agreement shows little. Gases are ideal, with their translation, rigid rotation, symmetry number and spin. Calculated vibrations are r²SCAN+rVV10's harmonic ones, of the whole molecule and of the surface's light atoms that it engages. A small imaginary one counts as real, and any under 50 cm⁻¹ is raised to that. Estimated vibrations come from a rule of ours, which turns a gas's rigid motions into soft vibrations and is fitted to calculated ones, so their prefactors are only typical ones. On 919 calculated states, most of them outside that fit, it misses the free energy's thermal part by 12% on average (about 13-fold in a rate at 280 °C), and by far more with bulky ligands, so it's shifted to match a like calculated state where there is one. For a bulky precursor that is bonded or reacting on an insulator's layer, that shift instead comes from fits of ours to how tightly its structure is held, made on about 4,000 calculated states. With each face left out in turn, they miss those states' thermal part by 5% on average (about threefold in a rate at 250 °C). They're less sure in the most crowded states, and at a top that is no saddle. On a conductor's layer the same fits are used, and are less sure, since they were made on insulators. They're corrected there by half of their mean miss on the clean face, for that precursor or else for others. Every site is taken to cover 0.2 nm², to match the calculated one, to ignore its neighbours and to trap each molecule that strikes it while it's empty. Desorption follows from that by detailed balance. “At once” marks a constant over kT/h, about 10¹³ s⁻¹, where this theory fails and no spread is given. A reaction's rate is how fast an unreacted site is converted for good, if that were its only reaction. A product can fall back until its by-product leaves, or until a further step uses it up, which is assumed to take a second. Only the time that a site spends unreacted is counted, so a rate can exceed that step's. A layer's group that leaves as a molecule counts as lost only once it's in the gas. An H atom that splits off an arriving molecule on a metal is assumed not to return. The rate includes the wait for a molecule, so it can't exceed the collisions, and methods that all reach that limit may still differ on the barrier. Tunnelling, other conformers and a weakly bound molecule's free gliding are left out, so the spread isn't the whole error. These are single steps on an ideal face, and not rates of growth.", "celsius": [150, 250, 350], "pressures_Pa": {"inhibitor": 100, "co-reactant": 100}}, "surfaces": {"TiN(100)": {"is": "bare TiN(100)", "work_function_eV": {"r²SCAN+rVV10": 2.79}}, "Si₃N₄": {"is": "amorphous Si₃N₄ with 4.3 NH₂ and 4.3 NH per nm²", "note": "This is one patch of 1.2 nm² of one glass, whose sites differ from each other and from other patches'. Its top has tetrahedra that share an edge, which may be unusually reactive.", "slab's_band_edges_from_the_vacuum_eV": {"r²SCAN+rVV10": {"highest_filled": -4.53, "lowest_empty": -0.76}, "HSE06-D3(BJ)": {"highest_filled": -5.15, "lowest_empty": -0.75}}}}, "precursor_on_the_clean_surfaces": {"TiN(100)": {"cell": "1.16 nm², 104 atoms before the gas, 3×3 k-points and 510 eV", "whole_molecule": {"held_by": "no bond or hydrogen bond, going by distances", "shortest_distances_Å": {"its H to the face's Ti": 2.2}, "bader_charge_of_the_bound_molecule_e": -0.08, "binding_energy_eV": {"r²SCAN+rVV10": -1.18, "rev-vdW-DF2": -0.95, "optB88-vdW": -1.2, "spread": "0.25 eV (21%)"}, "vibrations": "calculated", "desorption": {"log10_prefactor_per_second_at_250_C": 17.9, "log10_rate_constant_per_second": {"r²SCAN+rVV10": [4.9, 7.4, 9.0], "rev-vdW-DF2": [7.6, 9.6, 10.9], "optB88-vdW": [4.7, 7.3, 8.9], "spread": [2.9, 2.3, 2.0]}}}, "fastest_reaction_by_r²SCAN+rVV10_at_250_C": {"equation": "Ru(EtCp)(dmpd) → Ru(EtCp)* + dmpd*", "doubts": ["Some of these results are doubtful; see the notes after them."], "sort": "scission of its Ru–dmpd bond", "lengths_at_its_top_Å": {"Ru–C, parting": 4.51}, "bader_charge_of_the_gas's_atoms_at_its_end_e": -1.0, "reaction_energy_eV": {"r²SCAN+rVV10": -1.68, "rev-vdW-DF2": -1.23, "optB88-vdW": -1.62, "spread": "0.45 eV (27%)"}, "vibrations": "calculated", "log10_prefactor_per_second_at_250_C": 12.5, "notes_on_the_results": {"doubts": ["One of its bonds parts where no saddle was located, so its saddle is that of another stage.", "On its path the molecule comes near its periodic image, so the values include that contact.", "Its reaction energy is that of a lower form of the product, to which no way was calculated."]}}, "other_reactions": [{"equation": "Ru(EtCp)(dmpd) → C₁₄H₁₉Ru* + H*, by C–H scission, with the H going to the face's N", "r²SCAN+rVV10": {"reaction_energy_eV": -0.44}, "notes_on_the_results": {"doubts": ["At 250 °C its product mostly falls back."]}}, {"equation": "Ru(EtCp)(dmpd) → Ru(dmpd)* + EtCp*", "doubts": ["Some of these results are doubtful; see the notes after them."], "r²SCAN+rVV10": {"reaction_energy_eV": -2.13}, "notes_on_the_results": {"doubts": ["Another proposed path, which might be lower, came to nothing in DFT.", "On its path the molecule comes near its periodic image, so the values include that contact.", "Its reaction energy is that of a lower form of the product, to which no way was calculated."]}}, {"equation": "Ru(EtCp)(dmpd) → C₁₄H₁₉Ru* + H*, by C–H scission, on the face's metal atoms", "r²SCAN+rVV10": {"reaction_energy_eV": -0.71}}]}, "Si₃N₄": {"cell": "1.16 nm², 105 atoms before the gas, 1×1 k-points and 510 eV", "whole_molecule": {"held_by": "no bond or hydrogen bond, going by distances", "shortest_distances_Å": {"its C to the face's H": 2.32}, "bader_charge_of_the_bound_molecule_e": 0.0, "binding_energy_eV": {"r²SCAN+rVV10": -0.96, "rev-vdW-DF2": -0.83, "optB88-vdW": -1.12, "HSE06-D3(BJ)": -1.09, "ωB97M-V": -1.1, "spread": "0.29 eV (30%)"}, "vibrations": "calculated", "desorption": {"log10_prefactor_per_second_at_250_C": 18.1, "log10_rate_constant_per_second": {"r²SCAN+rVV10": [7.9, 9.9, 11.2], "rev-vdW-DF2": [9.5, 11.2, 12.3], "optB88-vdW": [6.1, 8.4, 9.9], "HSE06-D3(BJ)": [6.4, 8.7, 10.2], "ωB97M-V": [6.4, 8.6, 10.1], "spread": [3.4, 2.8, 2.4]}}}, "fastest_reaction_by_r²SCAN+rVV10_at_250_C": {"equation": "N–H* + Ru(EtCp)(dmpd) → N–Ru(EtCp)* + Hdmpd", "doubts": ["Its rate, and any one energy for its whole equation, let the by-product leave as the product takes its settled form, which has more bonds to the face. No barrier to that was searched for, so the rate is an upper limit.", "Some of these results are doubtful; see the notes after them."], "sort": "exchange of its dmpd with the face's N–H", "lengths_at_its_top_Å": {"N–H, parting": 1.01, "H–C, forming": 2.37, "Ru–N, forming": 3.11}, "vibrations": "calculated", "log10_prefactor_per_second_at_250_C": 13.5, "notes_on_the_results": {"doubts": ["Its saddle is very loose, or another motion's.", "On its path the molecule comes near its periodic image, so the values include that contact."]}}, "other_reactions": [{"equation": "N–H* + Ru(EtCp)(dmpd) → N–Ru(dmpd)* + EtCpH", "doubts": ["Some of these results are doubtful; see the notes after them."], "r²SCAN+rVV10": {"the_same_with_the_product_settled_to_a_lower_form_which_the_rates_do_not_use_eV": 1.32}, "notes_on_the_results": {"doubts": ["On its path the molecule comes near its periodic image, so the values include that contact."]}}]}}, "inhibitor_on_the_clean_surfaces": {"TiN(100)": {"cell": "1.16 nm², 104 atoms before the gas, 3×3 k-points and 510 eV", "whole_molecule": {"held_by": "2 bonds between its N and the face's Ti", "shortest_distances_Å": {"its N to the face's Ti": 2.5}, "its_most_stretched_bond": "Si–N, by 4%", "bader_charge_of_the_bound_molecule_e": -0.07, "binding_energy_eV": {"r²SCAN+rVV10": -1.43, "rev-vdW-DF2": -1.17, "optB88-vdW": -1.4, "spread": "0.26 eV (18%)"}, "vibrations": "calculated", "desorption": {"log10_prefactor_per_second_at_250_C": 20.5, "log10_rate_constant_per_second": {"r²SCAN+rVV10": [4.8, 7.8, 9.8], "rev-vdW-DF2": [7.9, 10.3, 11.9], "optB88-vdW": [5.2, 8.2, 10.1], "spread": [3.1, 2.5, 2.1]}}}, "fastest_reaction_by_r²SCAN+rVV10_at_250_C": {"equation": "SiMe₂(NMe₂)₂ → SiMe₂(NMe₂)* + NMe₂*", "doubts": ["Some of these results are doubtful; see the notes after them."], "sort": "scission of its Si–NMe₂ bond", "lengths_at_its_top_Å": {"Si–N, parting": 2.28}, "bader_charge_of_the_gas's_atoms_at_its_end_e": 0.17, "reaction_energy_eV": {"r²SCAN+rVV10": -1.52, "rev-vdW-DF2": -1.19, "optB88-vdW": -1.42, "spread": "0.33 eV (22%)"}, "vibrations": "calculated", "log10_prefactor_per_second_at_250_C": 11.1, "notes_on_the_results": {"doubts": ["Its reaction energy is that of a lower form of the product, to which no way was calculated."]}}, "other_reactions": [{"equation": "SiMe₂(NMe₂)₂ → C₆H₁₇N₂Si* + H*, by C–H scission, with the H going to the face's N", "r²SCAN+rVV10": {"reaction_energy_eV": -0.26}, "notes_on_the_results": {"doubts": ["At 250 °C its product mostly falls back."]}}, {"equation": "SiMe₂(NMe₂)₂ → C₆H₁₇N₂Si* + H*, by C–H scission, on the face's metal atoms"}]}, "Si₃N₄": {"cell": "1.16 nm², 105 atoms before the gas, 1×1 k-points and 510 eV", "whole_molecule": {"held_by": "1 hydrogen bond between its N and the face's H", "shortest_distances_Å": {"its N to the face's H": 2.31}, "bader_charge_of_the_bound_molecule_e": 0.0, "binding_energy_eV": {"r²SCAN+rVV10": -0.75, "rev-vdW-DF2": -0.66, "optB88-vdW": -0.92, "HSE06-D3(BJ)": -0.81, "ωB97M-V": -0.87, "spread": "0.26 eV (35%)"}, "vibrations": "calculated", "desorption": {"log10_prefactor_per_second_at_250_C": 18.2, "log10_rate_constant_per_second": {"r²SCAN+rVV10": [10.6, 12.0, 13.0], "rev-vdW-DF2": [11.7, 12.9, "at once"], "optB88-vdW": [8.6, 10.4, 11.7], "HSE06-D3(BJ)": [9.9, 11.5, 12.5], "ωB97M-V": [9.2, 11.0, 12.1], "spread": [3.1, 2.5, null]}}}, "fastest_reaction_by_r²SCAN+rVV10_at_250_C": {"equation": "N–H* + SiMe₂(NMe₂)₂ → N–SiMe₂(NMe₂)* + HNMe₂", "sort": "exchange of its NMe₂ with the face's N–H", "lengths_at_its_top_Å": {"N–H, parting": 1.69, "H–N, forming": 1.07, "Si–N, forming": 2.45}, "reaction_energy_with_the_by_product_in_the_gas_eV": {"r²SCAN+rVV10": -0.47, "rev-vdW-DF2": -0.41, "optB88-vdW": -0.56, "HSE06-D3(BJ)": -0.62, "ωB97M-V": -0.55, "spread": "0.21 eV (45%)"}, "desorption_barrier_of_the_by_product_eV": {"r²SCAN+rVV10": 0.43, "rev-vdW-DF2": 0.41, "optB88-vdW": 0.52, "HSE06-D3(BJ)": 0.48, "ωB97M-V": 0.45, "spread": "0.11 eV (26%)"}, "vibrations": "calculated", "log10_prefactor_per_second_at_250_C": 11.3}}}, "inhibitor_layers": {"TiN(100)": {"form": "a layer of SiC₄H₁₂N and C₂H₆N from SiMe₂(NMe₂)₂, held by Si–N and N–Ti bonds (SiMe₂(NMe₂)₂ → SiC₄H₁₂N* + C₂H₆N*)", "molecules_in_the_cell": 2, "molecules_per_nm2": 1.1, "height_Å": 4.0, "bonds_to_the_face_of_its_largest_fragment": {"Si–N": {"for_each_molecule": 1.0, "mean_Å": 1.73}, "N–Ti": {"for_each_molecule": 1.0, "mean_Å": 2.36}}, "share_of_the_face_hidden_from_above": 0.72, "widest_opening_from_above_Å": 2.9, "widest_opening_with_one_missing_Å": 9.0, "energy_of_adding_the_first_eV": {"r²SCAN+rVV10": -1.53, "rev-vdW-DF2": -1.19, "optB88-vdW": -1.41, "spread": "0.34 eV (22%)"}, "loss_by_heat": {"equation": "C₄H₁₂NSi* → CH₃* + C₃H₉NSi*", "doubts": ["Only the scission of one of each molecule's Si–C bonds was searched. Its other bonds may part far sooner.", "Some of these results are doubtful; see the notes after them."], "reaction_energy_eV": {"r²SCAN+rVV10": 1.44, "rev-vdW-DF2": 1.49, "optB88-vdW": 1.44, "spread": "0.05 eV (3%)"}, "vibrations": "calculated and estimated", "log10_rate_of_crossing_its_top_per_molecule_per_second": {"r²SCAN+rVV10": [-7.1, -3.3, -0.7], "rev-vdW-DF2": [-7.4, -3.5, -0.9], "optB88-vdW": [-7.6, -3.6, -1.0], "spread": [0.5, 0.3, 0.3]}, "notes_on_the_results": {"doubts": ["By r²SCAN+rVV10 at 250 °C its product mostly falls back, so its rate of crossing is an upper limit on its decomposing by this path.", "In C₄H₁₂NSi* → CH₃* + C₃H₉NSi* nothing was followed to the gas. Its products lie where the path ended, which may be far above their lowest places. So the molecule may decompose nearly as fast as it crosses that top."]}}, "loss_by_H₂": {"equation": "C₄H₁₂NSi* + H₂ → C₄H₁₃NSi + H*", "reaction_energy_with_the_by_product_in_the_gas_eV": {"r²SCAN+rVV10": 2.09, "rev-vdW-DF2": 1.86, "optB88-vdW": 2.05, "spread": "0.23 eV (11%)"}, "vibrations": "calculated", "log10_rate_per_molecule_per_second": {"r²SCAN+rVV10": [-24.6, -19.1, -15.4], "rev-vdW-DF2": [-23.7, -18.4, -14.8], "optB88-vdW": [-23.7, -18.4, -14.8], "spread": [0.9, 0.7, 0.6]}, "notes_on_the_results": {"doubts": ["Bonds other than its own changed too, and the energies include that."]}}}, "Si₃N₄": {"no_layer": "No layer was built, since by r²SCAN+rVV10 the whole molecule leaves within a second even at 100 °C, and no reaction that was found would leave a lasting product within an hour at 1 kPa and up to 400 °C."}}, "precursor_on_a_full_layer": {"TiN(100)": {"note": "These take the layer as given, though r²SCAN+rVV10 doesn't show it to stay at 350 °C.", "cell": "1.78 nm², with 214 atoms in the slab and its layer, 2×2 k-points and a cutoff of 510 eV", "not_searched": ["The clean face's reaction Ru(EtCp)(dmpd) → C₁₄H₁₉Ru* + H*, by C–H scission, on the face's metal atoms wasn't searched here.", "The clean face's reaction Ru(EtCp)(dmpd) → C₁₄H₁₉Ru* + H*, by C–H scission, with the H going to the face's N wasn't searched here.", "The products of scission of its Ru–dmpd bond didn't keep their bonds as DFT relaxed them.", "The products of scission of its Ru–EtCp bond didn't keep their bonds as DFT relaxed them."], "whole_molecule": {"held_by": "no bond or hydrogen bond, going by distances", "shortest_distances_Å": {"its Ru to an inhibitor's H": 3.16}, "height_of_its_Ru_above_the_undisturbed_layer's_highest_heavy_atom_Å": 2.6, "bader_charge_of_the_bound_molecule_e": -0.01, "binding_energy_eV": {"r²SCAN+rVV10": -0.74, "rev-vdW-DF2": -0.61, "optB88-vdW": -0.87, "spread": "0.26 eV (35%)"}, "vibrations": "estimated", "desorption": {"log10_prefactor_per_second_at_250_C": 18.9, "log10_rate_constant_per_second": {"r²SCAN+rVV10": [11.4, "at once"], "rev-vdW-DF2": ["at once", "at once", "at once"], "optB88-vdW": [9.8, 11.6, 12.7]}}}}}, "precursor_on_a_layer_with_one_molecule_missing": {"TiN(100)": {"note": "These take the layer as given, though r²SCAN+rVV10 doesn't show it to stay at 350 °C.", "cell": "1.78 nm², with 187 atoms in the slab and its layer, 2×2 k-points and a cutoff of 510 eV", "not_searched": ["The clean face's reaction Ru(EtCp)(dmpd) → C₁₄H₁₉Ru* + H*, by C–H scission, on the face's metal atoms wasn't searched here.", "The clean face's reaction Ru(EtCp)(dmpd) → C₁₄H₁₉Ru* + H*, by C–H scission, with the H going to the face's N wasn't searched here.", "The products of scission of its Ru–EtCp bond didn't keep their bonds as DFT relaxed them."], "whole_molecule": {"held_by": "no bond or hydrogen bond, going by distances", "shortest_distances_Å": {"its H to the face's Ti": 2.52}, "height_of_its_Ru_above_the_undisturbed_layer's_highest_heavy_atom_Å": 1.6, "bader_charge_of_the_bound_molecule_e": -0.08, "binding_energy_eV": {"r²SCAN+rVV10": -1.21, "rev-vdW-DF2": -0.99, "optB88-vdW": -1.29, "spread": "0.30 eV (25%)"}, "vibrations": "estimated", "desorption": {"log10_prefactor_per_second_at_250_C": 18.9, "log10_rate_constant_per_second": {"r²SCAN+rVV10": [5.8, 8.3], "rev-vdW-DF2": [8.4, 10.4, 11.8], "optB88-vdW": [4.9, 7.6, 9.4]}}}}}, "comparison": {"about": "These are calculated steps on ideal slabs, and no forecast of whether or where a film grows, even where the methods agree. A rule that we built on such steps called 22 of 50 published cases of selective deposition rightly (44%), where always saying “no selectivity” gets 25. What follows comes from the same states as the rates above. The precursor's uptake is how often an empty site gains it for at least a second. Where the bound molecule stays that long, every collision is assumed to count, less any that a calculated saddle before that state turns back. Otherwise it's the collisions times the chance of its likeliest reaction that leaves its central atom there. It has a range where a product can fall back or carry that atom off, or where the whole molecule, if it ignored its neighbours, would fill most sites but leaves within a second, as the further step that uses that state up takes a second or no time. Where r²SCAN+rVV10 has a by-product leave within that second, its calculated exit is the further step, and gives no range. By our own criterion the inhibitor stays where a lone molecule takes the layer's form within 100 s at 100 Pa, and then can't return to the gas within a second. A form that loses an H to a metal, or an acidic one to a bare metallic nitride's N or a metal's adsorbed O (whose hop to the metal is assumed), stays instead unless it's over 0.2 eV uphill in free energy, with that H adsorbed or gone as H₂ at 0.1 Pa, and always where we lack the H's energy. The layer is then taken to be complete, unless heat removes one of its molecules, or takes one over the top of a scission on a metal (other than a β hydrogen's), within a second, which may only thin it, and the precursor then has no rate. Nor has it where a form that wouldn't last crosses such a top, or loses one of two fragments other than H, sooner than it returns to the gas. Otherwise, where no form stays the surface is taken to be clean, though a few molecules may still break there, and where only another form does, whose layer wasn't calculated, the precursor has no rate. A layer is full by our own cut-off on what a further molecule gains, and a missing molecule's site is as it was before the inhibitor came. Further bonds, cross-links and reactions of a molecule's leftover ligands are left out, and only a few sorts of loss were searched. A form that has given off a by-product is assumed not to return, though on a hydroxylated oxide it might, by taking a neighbouring OH's proton.", "the_inhibitor's_fate": {"TiN(100)": {"note": "These leave out a possible way of decomposing, which wasn't searched.", "r²SCAN+rVV10": ["stays", "stays", "doesn't stay"], "rev-vdW-DF2": ["reacts too slowly to stay", "doesn't stay", "doesn't stay"], "optB88-vdW": ["stays", "stays", "doesn't stay"]}, "Si₃N₄": {"r²SCAN+rVV10": ["reacts too slowly to stay", "reacts too slowly to stay", "reacts too slowly to stay"], "rev-vdW-DF2": ["reacts too slowly to stay", "reacts too slowly to stay", "reacts too slowly to stay"], "optB88-vdW": ["reacts too slowly to stay", "reacts too slowly to stay", "reacts too slowly to stay"], "HSE06-D3(BJ)": ["reacts too slowly to stay", "reacts too slowly to stay", "reacts too slowly to stay"], "ωB97M-V": ["reacts too slowly to stay", "reacts too slowly to stay", "reacts too slowly to stay"]}}, "log10_of_the_precursor's_uptake_on_TiN(100)_over_that_on_Si₃N₄": {"without the inhibitor": {"r²SCAN+rVV10": ["4.3 to 6.9", "2.3 to 4.5", "1.5 to 3.3"], "rev-vdW-DF2": ["0.5 to 3.8", "0.0 to 2.6", "-0.3 to 2.1"], "optB88-vdW": [2.3, 0.8, 0.0], "spread": [4.6, 3.7, 3.3]}}, "at_250_C": {"the inhibitor": "By r²SCAN+rVV10, on TiN(100) the inhibitor stays, and on Si₃N₄ it reacts too slowly to stay. On TiN(100) the layer may decompose far sooner than calculated, by a scission that wasn't searched. On TiN(100) each of its molecules keeps a reactive group on its Si, whose further reactions are left out. By rev-vdW-DF2, on TiN(100) it doesn't stay.", "without the inhibitor": "By r²SCAN+rVV10, on TiN(100) the precursor is taken up by reacting (Ru(EtCp)(dmpd) → Ru(EtCp)* + dmpd*), at about 10^-3 s⁻¹, or at about 10^0 s⁻¹ if the product of another path (Ru(EtCp)(dmpd) → C₁₄H₁₉Ru* + H*, by C–H scission, with the H going to the face's N), which can fall back, is used up at once. On TiN(100) part of that reaction's way has no calculated top, so the rate may be too high. On Si₃N₄ the precursor is taken up by reacting (N–H* + Ru(EtCp)(dmpd) → N–Ru(EtCp)* + Hdmpd), at about 10^-5 s⁻¹. On Si₃N₄ part of that reaction's way has no calculated top, so the rate may be too high. On Si₃N₄ that reaction may have an easier way than the one that is given, so the rate may be too low. Its calculated uptake is at least tenfold faster on TiN(100) by r²SCAN+rVV10, but left undecided between the two by rev-vdW-DF2, but within tenfold on the two by optB88-vdW."}}, "run_times": {"about": "Measured hours of all the calculations that this pair draws on, most of which other records share. A card is a GPU.", "programs": ["dft", "dft", "PET-MAD-S 1.6.0", "dft-python", "simple-dftd3 1.7"], "r²SCAN+rVV10": {"core_hours": 2005.72, "card_hours": 1.51}, "rev-vdW-DF2": {"core_hours": 148.01}, "optB88-vdW": {"core_hours": 156.52}, "HSE06-D3(BJ)": {"core_hours": 2.99, "card_hours": 0.08}, "ωB97M-V": {"core_hours": 9.06, "card_hours": 0.18}, "searches, and other runs": {"core_hours": 727.63, "card_hours": 0.26}}}